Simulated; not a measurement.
{"formula": "Y4Ag3In2", "space_group": "C2/m", "property": "plasma frequency and Fermi velocity", "method": {"name": "r²SCAN", "program": "The DFT code and BoltzTraP2 26.3.1", "known_error": "In our tests on 28 metals, its plasma frequencies missed the measured ones by 13% in the median and were mostly too high, most of all in the magnets Fe and FeSn, at 1.7 and 2.6 times the measured."}, "notes": ["BoltzTraP2 interpolated the bands from 713 irreducible k-points. The sums over the Fermi surface are at 300 K, without spin–orbit coupling. The plasma frequency is Drude's, unscreened. All electrons are taken to have one mean free path λ, which isn't calculated. Correlations that make electrons heavier are left out."], "values": {"plasma_frequency_eV": 2.62, "rms_fermi_velocity_1e5_m_per_s": 3.25, "resistivity_times_mean_free_path_1e-16_ohm_m2": 25.7, "lowest_plasma_frequency_eV": 2.25, "highest_plasma_frequency_eV": 3.02, "resistivity_times_mean_free_path_along_best_axis_1e-16_ohm_m2": 20.3, "resistivity_times_mean_free_path_along_worst_axis_1e-16_ohm_m2": 33.3}, "structure": {"cell": {"a": 10.159, "b": 4.927, "c": 9.074, "beta": 104.97}, "sites": [["Y", "4i", 0.0676, 0, 0.3486], ["Y", "4i", 0.3641, 0, 0.1042], ["Ag", "2a", 0, 0, 0], ["Ag", "4i", 0.3657, 0, 0.4339], ["In", "4i", 0.2644, 0, 0.7318]], "relaxed_in": "r²SCAN", "starting_structure": "a calculated one from the Alexandria database"}, "ground_state": {"method": "r²SCAN", "program": "dft", "energy_above_hull_meV_per_atom": 70, "magnetic_order": "none"}, "notes_on_the_results": {"notes": ["The plasma frequency is 3.02 eV at 14° from a, 2.55 along b and 2.25 at 14° from the normal to the ab plane, with a root mean square of 2.62. On their own k-mesh, these sums have 0.61 states per eV and atom at the Fermi level.", "The resistivity times λ is 20.3 × 10⁻¹⁶ Ω m² at 10° from a, 26.7 along b and 33.3 at 10° from the normal to the ab plane, with a harmonic mean of 25.7."]}, "run_times": {"this_property": ["r²SCAN single point with band energies, 5 runs (9 atoms, 200 k-points): from 12 s (bands at 112 k-points) to 22 s (bands at 320 k-points) on 16 vCPUs (AMD EPYC), summing to 91 s.", "BoltzTraP2, band interpolation and Boltzmann transport, 3 runs (9 atoms, 7 bands): from 3 s (112 irreducible k-points) to 4 s (713 irreducible k-points) on 4 vCPUs (Intel Xeon), summing to 11 s.", "Together these used 25 vCPU-minutes."]}}